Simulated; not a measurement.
{"formula": "Mo2CrGa", "space_group": "Ama2", "property": "plasma frequency and Fermi velocity", "method": {"name": "r²SCAN", "program": "The DFT code and BoltzTraP2 26.3.1", "known_error": "In our tests on 28 metals, its plasma frequencies missed the measured ones by 13% in the median and were mostly too high, most of all in the magnets Fe and FeSn, at 1.7 and 2.6 times the measured."}, "notes": ["BoltzTraP2 interpolated the bands from 500 irreducible k-points. The sums over the Fermi surface are at 300 K, without spin–orbit coupling. The plasma frequency is Drude's, unscreened. All electrons are taken to have one mean free path λ, which isn't calculated. Correlations that make electrons heavier are left out.", "These are the figures of the magnetic order that is given, and can change much with that order.", "The remaining notes are on the crystal's structure and ground state.", "r²SCAN puts the magnetic metals Cr, Fe and Co too low in energy beside many of their compounds, so one that has been made can seem unstable, most of all where that element is among its competing phases.", "r²SCAN can give a metal moments that are too large, or that the real one lacks, and can choose the wrong order."], "structure": {"cell": {"a": 4.904, "b": 6.813, "c": 6.858}, "sites": [["Mo", "4a", 0, 0, 0], ["Mo", "4b", 0.25, 0.1242, 0.3696], ["Cr", "4b", 0.25, 0.3735, 0.118], ["Ga", "4b", 0.25, 0.2422, 0.7465]], "relaxed_in": "r²SCAN", "starting_structure": "a calculated one from the Open Quantum Materials Database"}, "values": {"plasma_frequency_eV": 3.51, "rms_fermi_velocity_1e5_m_per_s": 3.43, "resistivity_times_mean_free_path_1e-16_ohm_m2": 14.7, "lowest_plasma_frequency_eV": 3.31, "highest_plasma_frequency_eV": 3.64, "resistivity_times_mean_free_path_along_best_axis_1e-16_ohm_m2": 14.0, "resistivity_times_mean_free_path_along_worst_axis_1e-16_ohm_m2": 16.1}, "ground_state": {"method": "r²SCAN", "program": "dft", "energy_above_hull_meV_per_atom": 99, "magnetic_order": "antiferromagnetic"}, "notes_on_the_results": {"notes": ["The plasma frequency is 3.64 eV along a, 3.58 along c and 3.31 along b, with a root mean square of 3.51. On their own k-mesh, these sums have 0.58 states per eV and atom at the Fermi level.", "The resistivity times λ is 14.0 × 10⁻¹⁶ Ω m² along a, 14.1 along c and 16.1 along b, with a harmonic mean of 14.7."]}, "run_times": {"this_property": ["r²SCAN single point with band energies, 3 runs (8 atoms, 700 k-points, spin-polarised): from 33 s (bands at 182 k-points) to 46 s (bands at 500 k-points) on 16 vCPUs (AMD EPYC), summing to 2.1 min.", "BoltzTraP2, band interpolation and Boltzmann transport, 2 runs (8 atoms): 3 s (12 bands, 182 irreducible k-points) and 4 s (16 bands, 500 irreducible k-points) on 4 vCPUs (AMD EPYC).", "Together these used 34 vCPU-minutes."]}}